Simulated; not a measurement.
{"formula": "V6Mo3Ru", "space_group": "P2_1/m", "property": "Bader charges", "method": {"name": "r²SCAN, with Bader's analysis of the density", "program": "our DFT code", "known_error": "In our tests on over 100 crystals, our DFT code's and VASP's mean charges of an element differed by 0.01 e in the median, and by about 0.3 e at most, in perchlorates, where our DFT code's match a calculation with all the electrons."}, "notes": ["Sites are numbered by element in the order of the structure's list, and are given only where an element's atoms differ by 0.05 e or more.", "A Bader charge is not an oxidation state: in a salt it's usually smaller, and in an alloy it also counts how the atoms share the space.", "Our own script averages the atoms' charges, and gives any maximum of the density on a bond between two like atoms of a non-metal or metalloid to those atoms.", "Electrons between the atoms, as in an electride, count as an atom's unless the density has a maximum there."], "values": {"mean_charges_e": {"V": 0.6, "Mo": -0.72, "Ru": -1.46}, "charges_of_unlike_sites_e": {"V1": 0.54, "V2": 0.4, "V3": 0.75, "V4": 0.6, "V5": 0.6, "V6": 0.74, "Mo1": -0.62, "Mo2": -0.69, "Mo3": -0.86}, "mean_basin_volumes_Å3": {"V": 11.0, "Mo": 17.9, "Ru": 19.1}}, "structure": {"cell": {"a": 7.412, "b": 4.287, "c": 9.069, "beta": 105.82}, "sites": [["V", "2e", 0.0493, 0.25, 0.3984], ["V", "2e", 0.1487, 0.25, 0.7037], ["V", "2e", 0.247, 0.25, 0.9998], ["V", "2e", 0.4501, 0.25, 0.6022], ["V", "2e", 0.6515, 0.25, 0.1972], ["V", "2e", 0.853, 0.25, 0.8012], ["Mo", "2e", 0.3478, 0.25, 0.2997], ["Mo", "2e", 0.5487, 0.25, 0.8987], ["Mo", "2e", 0.7555, 0.25, 0.4977], ["Ru", "2e", 0.9495, 0.25, 0.0995]], "relaxed_in": "r²SCAN", "starting_structure": "a calculated one from the Alexandria database"}, "ground_state": {"method": "r²SCAN", "program": "our DFT code", "energy_above_hull_meV_per_atom": 14, "magnetic_order": "none"}, "run_times": {"this_property": ["Our DFT code, r²SCAN single point with Bader charges (20 atoms, 320 k-points): 50 s on 16 vCPUs (Intel Xeon)."]}}